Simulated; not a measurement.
{"formula": "Y6WO12", "space_group": "R-3", "property": "point defect", "of": {"defect": "Cl on O's site", "site": ["O", "18f", 0.0374, 0.1824, 0.8878]}, "method": {"name": "r²SCAN supercell at one k-point, searched from several starting structures in PBEsol, corrected for its size, and set against HSE06's band edges", "program": "VASP 6.6.1, with our DFT code for the band edges and the permittivity, and pydefect 0.10.1 for the correction", "known_error": "Twenty donors' levels were 0.15 eV from measured ones on average, but the seven deeper than 0.1 eV were 0.4 off and the worst 1.4; formation energies were 0.5 eV off for Schottky and Frenkel pairs, nearly all in halides, and a like calculation of neutral oxygen vacancies was 0.8 eV off."}, "notes": ["Charges from +1 to −1 were calculated, in a supercell of 76 atoms whose images lie 9.8 Å apart. There, at one mean-value k-point, away from Γ, VASP relaxed nine defect structures with PBEsol, and then, with r²SCAN, the best at each charge that the defect held. A relaxation stops, often at its first step in the second functional, once it is predicted to gain under 4 meV more in the first or 8 meV in the second, and that gain is counted. One that runs out of steps may have up to 50 meV left. The size correction (after Kumagai and Oba) uses a static permittivity of 17 to 25 by axis. Of two sites it is on the one that is lowest at a charge of +1, by 0.71 eV in PBEsol. Its other charges were started only there, and on another site its levels may differ.", "The band edges are HSE06's, by our DFT code, 4.5 eV apart. Aligned by the mean electrostatic potential, HSE06's valence-band top lies 0.75 eV below r²SCAN's, and its conduction-band bottom 0.39 eV above r²SCAN's, whose gap is 3.39 eV with the supercell's settings. These values leave out spin–orbit coupling, which narrows the ground state's gap by 0.09 eV. Unless it is said below, a deep level stays put while those edges move, so its depth changes by that edge's shift.", "Only the nearest neighbours are listed, so longer bonds may be left out.", "The remaining notes are on the crystal's structure and ground state.", "In a wide-gap oxide of Ti, V, Nb, Ta, Mo or W, the gap in r²SCAN is typically 0 to 15% below the measured edge of absorption, by our tests."], "caution": "Some of these results are doubtful; see the notes after them.", "values": {"stable_charges": null, "transition_levels": null, "formation_energy_with_fermi_level_at_valence_band_top_eV": null, "formation_energy_with_fermi_level_in_mid_gap_eV": null}, "structure": {"cell": {"a": 9.762, "c": 9.324}, "sites": [["Y", "18f", 0.0419, 0.2545, 0.6439], ["W", "3a", 0, 0, 0], ["O", "18f", 0.0318, 0.2234, 0.4002], ["O", "18f", 0.0374, 0.1824, 0.8878]], "relaxed_in": "r²SCAN", "starting_structure": "a measured one from the Crystallography Open Database"}, "ground_state": {"method": "r²SCAN", "program": "our DFT code", "energy_above_hull_meV_per_atom": 0, "magnetic_order": "none"}, "notes_on_the_results": {"notes": ["The defect's levels aren't settled, since at a charge of −1 a run didn't finish or didn't settle.", "The study goes on without counting those runs of the defect, so none of the numbers below is settled. That leaves no calculated state at a charge of −1, though one there may be stable. It may lie far lower, so any formation energy below may be far too high, and any charge beyond those that were calculated is a guess. As the Fermi level rises through the gap, the defect's charge goes from +1 to 0. (+1/0) lies 3.70 eV above the valence-band top and 0.83 eV below the conduction-band bottom. A missing state could only deepen the donor level.", "At a charge of +1, it has 1 W at 2.47 Å, 3 Y at 2.57 to 2.75 Å and 6 O at 2.77 to 2.98 Å, where O had 1 W at 1.94 Å, 3 Y at 2.37 to 2.68 Å and 6 O at 2.65 to 2.94 Å. At a charge of 0, with one unpaired electron and 82% of the atoms' spin on one W, it has 1 W at 2.44 Å, 3 Y at 2.55 to 2.77 Å and 4 O at 2.78 to 2.96 Å, where O had 1 W at 1.94 Å, 3 Y at 2.37 to 2.68 Å and 4 O at 2.65 to 2.94 Å.", "Formation energy, not settled: 0.78 eV with the Fermi level in mid-gap (−1.48 eV at the valence-band top and 2.22 eV at the conduction-band bottom), under the conditions of growth that favour the defect most, with chemical potentials, counted from the elements at 0 K, of −2.30 eV for Cl and −3.46 eV for O, in equilibrium with elemental W and solid YOCl from the Materials Project. Where the energy is below zero, the defect would form until it had moved the Fermi level.", "At a charge of 0 the defect can capture a hole from the valence-band top, which frees 3.70 eV. Its luminescence isn't settled, since its levels aren't, so these numbers are only for information. The atoms then move, by 2.0 amu^½ Å in mass-weighted distance, and give 1.13 eV to phonons, so the emission peaks at 2.57 eV. Of that relaxation, 0.34 eV is the correction for the cell's size, mostly for the ions' polarisation beyond it. The motion and its forces are only those within the cell. By the forces that set off that motion, the phonons' mean energy is 74 meV, and so the Huang–Rhys factor is 15. That makes the band 0.68 eV wide at half its height in the cold, and 0.72 eV at 300 K. The two states' parabolas cross 1.5 eV up, which is the classical barrier to capture without light. Any error in HSE06's gap passes into these energies.", "At a charge of −1 the extra electrons spread widely from each of the search's usual starting structures that settled in PBEsol, whose conduction band lies too low. So four distorted starting structures were relaxed again at a k-point where that band lies 0.06 eV higher. None gave a settled structure with those electrons localised in the gap. A DX centre isn't ruled out."]}, "run_times": {"this_property": ["Our DFT code, r²SCAN single point (19 atoms, 54 k-points): 8 s on 4 vCPUs (Intel Xeon).", "Our DFT code, HSE06 single point with band energies (19 atoms, 3×3×3 k-mesh, bands at 4 k-points): 59 s on 16 vCPUs (AMD EPYC).", "Our DFT code, r²SCAN single point with band energies (19 atoms, 100 k-points, bands at 4 k-points): 12 s on 4 vCPUs (AMD EPYC).", "Our DFT code, r²SCAN DFPT Γ-point phonons, permittivity and Born charges with their ground state (19 atoms, 54 k-points, further k-points of its own for the field's response): 30 s on 16 vCPUs (AMD EPYC).", "pydefect, finite-size charge corrections, 10 runs: 2 to 3 s each on 4 vCPUs, summing to 22 s.", "Its runs, timed or not, include those on the perfect crystal, and any on an element, but not those behind its hull of competing phases."]}}